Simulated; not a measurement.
{"series": "Ru(chd)* → Ru* + chd* (chd is 1,3-cyclohexadiene, C6H8) on Ru(0001)", "what_changes": "the layer that covers the face", "about": "These values are gathered from the members' own records, and the series may have further members that aren't given here. A pair of members is compared in the methods that have both. The methods disagree on it if two put it in opposite orders, each by more than any stated margin, and it's otherwise too close to tell if one is within that margin. Signs are counted likewise. A percentage is null where the mean size is within the margin. Agreement between methods doesn't show that they're right.", "quantities": [{"quantity": "the top above the reactants, in eV", "methods_and_checks": ["Plane-wave PAW DFT. rev-vdW-DF2 made the structures and vibrations, from starts that learned potentials proposed, and r²SCAN+rVV10, optB88-vdW and RPBE are single points on those structures. optB88-vdW is close kin to rev-vdW-DF2, so their agreement shows little. RPBE has no dispersion, so it binds large fragments too weakly, to the slab and to each other. A star marks what is adsorbed. Energies are electronic, with no zero-point energy unless they say so. PET-MAD ran with D3 dispersion. A covered cell keeps its whole layer, and no barrier to getting through that is counted. Against 15 barriers of small molecules on Ru, Rh, Ir and NiAl, derived from measurements (three are those of functionals that match molecular beams, one of them RPBE), the mean absolute error was 0.41 eV (46% of the mean size) in rev-vdW-DF2, 0.50 (55%) in r²SCAN+rVV10, 0.35 (39%) in optB88-vdW and 0.16 (18%) in RPBE. On average rev-vdW-DF2 put the 7 from the gas 0.56 eV (77%) too low, the 5 splittings on the surface 0.29 eV (31%) too low and the 3 recombinations 0.28 eV (22%) too high. In rev-vdW-DF2, 29 differences between them of over 0.2 eV (0.87 on average) were 58% off, and 86% had the right sign. So rev-vdW-DF2 missed our pass mark (0.2 eV and 25%, with differences under 50% off and 85% right in sign). RPBE met it. Trends between faces are barely tested. No measured case had a halogen, a precursor or a large ligand, or was on Mo or a silicide. That check is of clean faces. Among spectators only two values were checked, water's binding among O on Ru and CO's barrier to burning among O on Rh (with 0.44 of a layer, against the measured 0.5), and the mean absolute error was 0.18 eV (20% of the mean size) in rev-vdW-DF2, 0.33 (37%) in r²SCAN+rVV10, 0.18 (21%) in optB88-vdW and 0.27 (30%) in RPBE. These are too few for a pass."], "members": [{"member": "none", "rev-vdW-DF2": 0.52, "r²SCAN+rVV10": 0.47, "optB88-vdW": 0.64, "RPBE": 1.25}, {"member": "C6H6*, 3 in the cell, or 1.9 a nm² (C6H6 is benzene, C6H6)", "note": "The saddle's mode hardly changes the reacting Ru–C distance, so it's mainly another motion, such as a turn, a slide or an approach to the slab.", "rev-vdW-DF2": 2.34, "r²SCAN+rVV10": 2.38, "optB88-vdW": 2.42, "RPBE": 2.98}], "agreement": {"margin": 0.05, "all methods but RPBE": {"on_each_member's_sign": {"agree": 2, "disagree": 0}, "on_each_pair's_order": {"agree": 1, "disagree": 0}}, "all methods": {"on_each_member's_sign": {"agree": 2, "disagree": 0}, "on_each_pair's_order": {"agree": 1, "disagree": 0}}, "r²SCAN+rVV10 against rev-vdW-DF2": {"on_each_member's_sign": {"agree": 2, "disagree": 0}, "on_each_pair's_order": {"agree": 1, "disagree": 0}, "mean_difference": -0.005, "mean_absolute_difference_as_percent_of_the_mean_size": 3.1, "mean_absolute_difference_in_changes_between_members_as_percent_of_their_mean_size": 4.9}, "optB88-vdW against rev-vdW-DF2": {"on_each_member's_sign": {"agree": 2, "disagree": 0}, "on_each_pair's_order": {"agree": 1, "disagree": 0}, "mean_difference": 0.1, "mean_absolute_difference_as_percent_of_the_mean_size": 7.0, "mean_absolute_difference_in_changes_between_members_as_percent_of_their_mean_size": 2.2}, "RPBE against rev-vdW-DF2": {"on_each_member's_sign": {"agree": 2, "disagree": 0}, "on_each_pair's_order": {"agree": 1, "disagree": 0}, "mean_difference": 0.685, "mean_absolute_difference_as_percent_of_the_mean_size": 47.9, "mean_absolute_difference_in_changes_between_members_as_percent_of_their_mean_size": 4.9}}}]}